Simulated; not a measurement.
{"formula": "AgBSe2", "space_group": "C2/c", "property": "spin–orbit splittings at the band edges", "method": {"name": "r²SCAN with spin–orbit coupling", "program": "dft", "known_error": "In our tests on 11 semiconductors with no atom heavier than tellurium, r²SCAN's split-off energies were typically 5% under the measured ones (in Carrier and Wei, arXiv:cond-mat/0403409), while its gaps are usually too narrow, and its spin splittings have had only one test against measurement (Sakano et al., arXiv:1205.3005)."}, "notes": ["The bands, and so the gap, were made self-consistent with spin–orbit coupling, with no atom moved.", "The crystal has an inversion, which with time reversal keeps every level twofold, so no band's spins are split.", "Coordinates of k are in the reciprocal axes of the conventional cell.", "The remaining notes are on the crystal's structure and ground state.", "r²SCAN+rVV10 puts Cu's and Ag's filled d levels too high, so such a compound's gap is typically 0.6 to 1.1 eV too narrow, and can close."], "caution": "The crystal's structure or ground state is in some doubt; see the notes after the results.", "structure": {"cell": {"a": 8.264, "b": 8.425, "c": 5.49, "beta": 124.55}, "sites": [["Ag", "4e", 0, 0.0447, 0.25], ["B", "4e", 0, 0.492, 0.25], ["Se", "8f", 0.16, 0.3693, 0.6454]], "relaxed_in": "r²SCAN+rVV10", "starting_structure": "a calculated one from the Alexandria database"}, "values": {"r²SCAN_gap_without_the_coupling_eV": 1.4, "r²SCAN_gap_with_the_coupling_eV": 1.39, "valence_top_at": "near k = (0.49, 0.02, 0.14)", "conduction_bottom_at": "near k = (0.28, 1, −0.26)", "valence_spin_splitting_meV": 0, "valence_spin_splitting_coefficient_α_eV_Å": 0, "conduction_spin_splitting_meV": 0, "conduction_spin_splitting_coefficient_α_eV_Å": 0}, "ground_state": {"method": "r²SCAN+rVV10", "program": "dft", "energy_above_hull_meV_per_atom": 86, "magnetic_order": "none"}, "notes_on_the_results": {"notes": ["Without the coupling, neither edge is a threefold level that lies clear of the other bands, so no split-off energy is given.", "The remaining notes are on the crystal's structure and ground state.", "The crystal's relaxation moved far from the starting structure.", "Another structure of this formula, one built by analogy with a form of CuBSe₂, in space group I-42d, lies 41 meV per atom below the crystal."]}, "run_times": {"this_property": ["r²SCAN single point, 2 runs (8 atoms): 7 s (60 k-points) and 13 s (252 k-points) on 4 vCPUs (AMD EPYC).", "r²SCAN single point with band energies, 3 runs (8 atoms, 60 k-points): from 6 s (bands at 10 k-points) to 18 s (bands at 131 k-points) on 4 vCPUs (AMD EPYC), summing to 35 s.", "r²SCAN+SOC single point with band energies (8 atoms, 60 k-points, with a search for the band edges over many further k-points): 7 s on 16 vCPUs (AMD EPYC).", "Together these used 5.5 vCPU-minutes."]}}